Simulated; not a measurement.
{"formula": "MoCoB", "space_group": "Pnma", "property": "Bader charges", "method": {"name": "r²SCAN, with Bader's analysis of the density", "program": "our DFT code", "known_error": "In our tests on over 100 crystals, our DFT code's and VASP's mean charges of an element differed by 0.01 e in the median, and by about 0.3 e at most, in perchlorates, where our DFT code's match a calculation with all the electrons."}, "notes": ["A Bader charge is not an oxidation state: in a salt it's usually smaller, and in an alloy it also counts how the atoms share the space.", "Our own script averages the atoms' charges, and gives any maximum of the density on a bond between two like atoms of a non-metal or metalloid to those atoms.", "Electrons between the atoms, as in an electride, count as an atom's unless the density has a maximum there.", "The remaining notes are on the crystal's structure and ground state.", "r²SCAN puts the magnetic metals Cr, Fe and Co too low in energy beside many of their compounds, so one that has been made can seem unstable, most of all where that element is among its competing phases."], "structure": {"cell": {"a": 5.708, "b": 3.223, "c": 6.565}, "sites": [["Mo", "4c", 0.027, 0.25, 0.174], ["Co", "4c", 0.143, 0.25, 0.5577], ["B", "4c", 0.2732, 0.25, 0.8755]], "relaxed_in": "r²SCAN", "starting_structure": "a measured one from the Crystallography Open Database"}, "values": {"mean_charges_e": {"Mo": 0.91, "Co": -0.16, "B": -0.76}, "mean_basin_volumes_Å3": {"Mo": 12.1, "Co": 9.7, "B": 8.3}}, "ground_state": {"method": "r²SCAN", "program": "our DFT code", "energy_above_hull_meV_per_atom": 5, "magnetic_order": "none"}, "run_times": {"this_property": ["Our DFT code, r²SCAN single point with Bader charges (12 atoms, 720 k-points): 36 s on 4 vCPUs (Intel Xeon)."]}}